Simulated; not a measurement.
{"formula": "Sr2ScUS6", "space_group": "P2_1/c", "property": "band gap", "method": {"name": "HSE06, without phonons or spin–orbit coupling", "program": "dft", "known_error": "We have no test on such magnets, and in our tests on four magnetic dioxides of actinides HSE06 missed the measured gap by 0.3 eV on average."}, "notes": ["Whether the gap is direct is judged in the zone of the magnetic cell, which is twice as large as the crystal's primitive cell and folds its bands.", "Spin–orbit coupling, which is left out, splits a partly filled f shell, and may change this gap markedly.", "The remaining notes are on the crystal's structure and ground state.", "A partly filled 5f shell has several states in r²SCAN, and a calculation can end in one that is up to 0.1 eV per atom above the lowest, with another gap and another ranking of the magnetic orders.", "The ground state's moments on uranium are the spins alone, without the orbital moments that spin–orbit coupling brings. The real moments on uranium, and their order, may be quite different, or they may vanish.", "r²SCAN puts the filled 5f levels of uranium too high and the empty ones too low, so the real gap may be much wider than r²SCAN's.", "r²SCAN can choose the wrong magnetic order, or give one to a crystal that really has none."], "caution": "The crystal's structure or ground state is in some doubt; see the notes after the results.", "structure": {"cell": {"a": 6.838, "b": 7.254, "c": 12, "beta": 124.29}, "sites": [["Sr", "4e", 0.2238, 0.0775, 0.7484], ["Sc", "2a", 0, 0, 0], ["U", "2d", 0.5, 0, 0.5], ["S", "4e", 0.1398, 0.1982, 0.4481], ["S", "4e", 0.2534, 0.6961, 0.4477], ["S", "4e", 0.349, 0.0254, 0.2476]], "relaxed_in": "r²SCAN", "starting_structure": "a calculated one from the Alexandria database"}, "values": {"band_gap_eV": 2.51, "gap_type": "direct", "least_direct_gap_eV": 2.51, "band_gap_with_spin_orbit_eV": null}, "ground_state": {"method": "r²SCAN", "program": "dft", "energy_above_hull_meV_per_atom": 0, "band_gap_eV": 1.34, "band_gap_with_spin_orbit_eV": 1.14, "magnetic_order": "antiferromagnetic"}, "notes_on_the_results": {"notes": ["HSE06 with spin–orbit coupling isn't set up here for magnets. The change that the coupling makes in r²SCAN would leave a gap of 2.31 eV, but what it does to this partly filled shell there needn't hold in HSE06.", "The remaining notes are on the crystal's structure and ground state.", "The ground state's band edges weren't searched for again with spin–orbit coupling, so its gap with that may be too wide."]}, "run_times": {"this_property": ["HSE06 single point with band energies, 2 runs (40 atoms, 9 k-points, bands at 8 k-points, spin-polarised): 19 to 32 min each on 32 vCPUs (Intel Xeon).", "PBEsol+U single point, 2 runs (40 atoms, 4 k-points, spin-polarised): 60 to 61 s each on 4 vCPUs (Intel Xeon).", "PBEsol+U search for the lowest filling of the orbitals (40 atoms, 4 k-points, spin-polarised, light settings): 2.0 min on 4 vCPUs (Intel Xeon).", "Together these used 28 vCPU-hours."]}}